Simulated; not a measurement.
{"formula": "RhCu5Au6", "space_group": "Immm", "property": "relaxed structure and formation energy", "method": {"name": "r²SCAN", "program": "our DFT code", "known_error": "On alloys and other crystals with few anions or none in our tests, it missed measured formation enthalpies by 0.05 eV per atom and volumes by 1.5% on average. Its competing phases and elements may have used any of our builds. Put on one zero, their energies agreed within 0.13 meV per atom in nine of ten, but about one magnetic run in fifty ended in another state."}, "notes": ["A learned potential took the relaxation's first steps, and DFT finished it. No distortion of lower symmetry was looked for, except any that an order of spins or orbitals brings, so the crystal may be unstable against one.", "The values with spin–orbit coupling rest on a further run, with no atom moved. All the others leave it out. In our tests on six compounds, our DFT code and VASP differed by 0.01 eV per atom on average in the coupling's effect on the formation energy.", "The hull is built from a list of measured and predicted phases of these elements, in the same method. Most of those were relaxed by a learned potential and then loosely by DFT, which in a few left the potential's cell as it was.", "In our tests the cohesive energies of 22 transition metals missed by 0.4 eV per atom on average, and a compound carries its elements' errors in proportion.", "The states at the Fermi level are averaged over about 0.1 eV.", "A label such as Cu1 counts that element's sites, in the structure's order.", "The formation energy is relative to fcc Rh, fcc Cu and fcc Au.", "Our list of phases has no other structure of this formula, so none was compared."], "structure": {"cell": {"a": 4.086, "b": 7.18, "c": 12.056}, "sites": [["Rh", "2a", 0, 0, 0], ["Cu", "2d", 0.5, 0, 0.5], ["Cu", "4i", 0, 0, 0.3284], ["Cu", "4j", 0.5, 0, 0.1585], ["Au", "4h", 0, 0.2363, 0.5], ["Au", "8l", 0, 0.2594, 0.1686]], "relaxed_in": "r²SCAN", "before_relaxation": {"source": "a calculated one from the Alexandria database", "space_group": "Immm", "cell": {"a": 4.15, "b": 7.226, "c": 12.241}, "sites": [["Rh", "2a", 0, 0, 0], ["Cu", "2d", 0.5, 0, 0.5], ["Cu", "4i", 0, 0, 0.3282], ["Cu", "4j", 0.5, 0, 0.1588], ["Au", "4h", 0, 0.2367, 0.5], ["Au", "8l", 0, 0.2597, 0.1685]]}}, "values": {"formation_energy_eV_per_atom": -0.011, "energy_above_hull_meV_per_atom": 37, "cohesive_energy_eV_per_atom": 3.8, "band_gap_eV": 0.0, "states_at_fermi_level_per_eV_per_atom": 0.39, "unenhanced_sommerfeld_coefficient_mJ_per_K2_per_mol_of_atoms": 0.92, "density_g_per_cm3": 15.05, "volume_Å3_per_atom": 14.74, "magnetic_order": "none", "formation_energy_with_spin_orbit_eV_per_atom": -0.026, "band_gap_with_spin_orbit_eV": 0.0, "states_at_fermi_level_with_spin_orbit_per_eV_per_atom": 0.4, "dimensions_of_bonding": 3, "is_polar": false, "nearest_neighbours_Å": {"Cu–Au": 2.66, "Rh–Au": 2.76}, "neighbours": {"Rh": "8 Au (4 at 2.76 and 4 at 2.79 Å) and 4 Cu at 2.80 Å [cuboctahedron]", "Cu1": "8 Au (4 at 2.66 and 4 at 2.67 Å) and 4 Cu at 2.91 Å [cuboctahedron]", "Cu2": "8 Au at 2.68 Å and 4 Cu (2 at 2.89 and 2 at 2.91 Å) [cuboctahedron]", "Cu3": "8 Au (2 at 2.69, 2 at 2.71 and 4 at 2.77 Å), 2 Rh at 2.80 Å and 2 Cu at 2.89 Å [cuboctahedron]", "Au1": "6 Cu (2 at 2.66, 2 at 2.68 and 2 at 2.69 Å), 2 Rh at 2.79 Å and 4 Au at 2.88 Å [cuboctahedron]", "Au2": "7 Cu at 2.67 to 2.77 Å, 1 Rh at 2.76 Å and 4 Au (2 at 2.84 and 2 at 2.88 Å) [cuboctahedron]"}, "lowest_mixture_of_other_formulas": [{"formula": "CuAu", "space_group": "P4/mmm", "share_of_atoms": 0.5, "formation_energy_eV_per_atom": -0.055, "structure_is_from": "the Materials Project"}, {"formula": "Cu2Au3", "space_group": "I4/mmm", "share_of_atoms": 0.417, "formation_energy_eV_per_atom": -0.05, "structure_is_from": "Alexandria"}, {"formula": "Rh", "share_of_atoms": 0.083}], "energy_above_that_mixture_meV_per_atom": 37}, "notes_on_the_results": {"notes": ["No lower state came from starting with parallel or opposed spins."]}, "run_times": {"relaxation_and_ground_state": ["The learned potential PET-MAD, first guess at the structure, which DFT may not use (12 atoms): 11 s on 4 vCPUs (Intel Xeon).", "Our DFT code, r²SCAN single point, 8 runs (12 atoms): from 15 s (240 k-points, light settings) to 54 s (192 k-points, spin-polarised, light settings) on 4 vCPUs (Intel Xeon), summing to 4.2 min.", "Our DFT code, r²SCAN single point, 4 runs (24 atoms, spin-polarised, light settings): from 23 s (120 k-points) to 45 s (144 k-points) on 16 vCPUs, summing to 2.4 min.", "Our DFT code, r²SCAN relaxation (12 atoms, 225 k-points, 7 steps): 11 s on 16 vCPUs (AMD EPYC).", "Our DFT code, r²SCAN single point with band energies (12 atoms, 240 k-points, bands at 192 k-points): 14 s on 16 vCPUs (AMD EPYC).", "Our DFT code, r²SCAN single point with density of states (12 atoms, 135 k-points, 1,080-point k-mesh for the density of states): 26 s on 16 vCPUs (Intel Xeon).", "Our DFT code, r²SCAN+SOC single point with density of states (12 atoms, 135 k-points, 1,080-point k-mesh for the density of states): 98 s on 16 vCPUs (Intel Xeon).", "Together these used 95 vCPU-minutes."]}}